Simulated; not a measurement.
{"formula": "Mn(SO4)2", "space_group": "C2/m", "property": "magnetocrystalline anisotropy and orbital moments", "method": {"name": "r²SCAN with spin–orbit coupling, in the projected form, by second variation", "program": "dft", "known_error": "On insulators with first-row d³ or high-spin d⁵ ions in our tests, it missed the measured anisotropy by up to 0.35 meV per magnetic atom. On eight of those in the DFT code, second variation missed by up to 0.13 meV, which was half of that crystal's measured value, and gave the wrong sign for one with a tiny anisotropy. r²SCAN has no unique form for spins that can tilt. On 60 random magnets with small cells, in the DFT code but with older PAW data and coarser k-meshes, the spin–orbit part in its multicollinear form, which we trust less, differed from the projected form's by a median of 21%, and had the other sign for 6. In the projected form, second variation came within 10% of self-consistent runs for 56 of the 58 of those that had both."}, "notes": ["In the calculated order, spins are opposed in all of the Mn–Mn pairs at 4.49 Å and in none at 5.68 Å. The real crystal's pattern can be another.", "Spin–orbit coupling is added to the collinear state by second variation. In r²SCAN the spin moments within atomic spheres are Mn ±2.60 μB. This calculation leaves out the U, so its moments and gap differ from the ground state's. Without spin–orbit coupling, and on a rough k-mesh, the gap is about 2.1 eV.", "The anisotropy is for 0 K, and includes the dipolar energy. We haven't tested the orbital moments against measurements.", "The remaining notes are on the crystal's structure and ground state.", "In our tests on oxides, the gap in r²SCAN with a U missed measured ones by 0.5 eV on average, and was about as often too wide as too narrow.", "r²SCAN+U+rVV10 can choose the wrong magnetic order, or give one to a crystal that really has none."], "caution": "The crystal's structure or ground state is in some doubt; see the notes after the results.", "structure": {"cell": {"a": 9.196, "b": 6.656, "c": 4.486, "beta": 98.91}, "sites": [["Mn", "2a", 0, 0, 0], ["S", "4i", 0.1954, 0, 0.6547], ["O", "4i", 0.1641, 0, 0.3171], ["O", "4i", 0.3498, 0, 0.7463], ["O", "8j", 0.1126, 0.1724, 0.777]], "relaxed_in": "r²SCAN+U+rVV10 (U = 1.7 eV on Mn)", "starting_structure": "a calculated one from the Alexandria database"}, "values": {"anisotropy_constant_MJ_per_m3": 0.14, "anisotropy_energy_meV_per_magnetic_atom": 0.12, "easy_axis": "b", "hard_axis": "[−0.18 0 1]", "direction_is_clear_of_the_known_error": false, "orbital_moments_μB": {"spins along b": {"Mn": -0.017}, "spins along [101]": {"Mn": -0.01}}}, "ground_state": {"method": "r²SCAN+U+rVV10", "program": "dft", "energy_above_hull_meV_per_atom": 63, "magnetic_order": "antiferromagnetic"}, "notes_on_the_results": {"notes": ["The easiest direction comes out as b. Spins along [101] cost 0.121 meV per magnetic atom more, and along [−0.18 0 1], the hardest, 0.300. The barrier between the first two is K = 0.143 MJ/m³. In our tests on insulators semilocal functionals have missed by as much as this K, so which direction is easiest is in some doubt.", "In meV per magnetic atom, the energy along [101] less that along b is made of +0.119 from spin–orbit coupling in second variation and +0.002 from the dipolar fields between the atoms (without a sample's shape). Half the change in each element's spin–orbit energy is Mn +0.125, S +0.001, O −0.006. That splits what two elements cause together equally between them, and would add up to the first part if second order were exact.", "Orbital moments are means over a site's atoms, projected on orthogonalised (Löwdin) atomic orbitals, in second variation, and positive where parallel to the atom's spin.", "The dipolar part is summed over the spin density of the run without spin–orbit coupling. It leaves out each atom's field on itself, taking an atom to be all the points that lie nearest to it. With touching spheres as the atoms, it would be +0.013 meV per magnetic atom, in place of +0.002.", "In its projected form, r²SCAN sees the spin density only along the direction that is being tested, so a tilt of the spins away from that direction has no exchange field.", "The finest k-mesh has 256 points, with a smearing of 0.05 eV. The directions are compared by their free energies at that smearing. The PAW data and the cutoff, of 594 eV, are the defaults of the DFT code.", "The remaining notes are on the crystal's structure and ground state.", "The crystal's relaxation moved far from the starting structure."]}, "run_times": {"this_property": ["r²SCAN single point (22 atoms, 32 k-points, spin-polarised): 24 s on 4 vCPUs (Intel Xeon).", "NumPy and SciPy, dipolar sum over the spin density: 21 s on 4 vCPUs (Intel Xeon).", "r²SCAN single point with force-theorem magnetic anisotropy, continued from the converged state, 2 runs (22 atoms, 32 k-points, spin-polarised): 83 s and 4.6 min (256-point k-mesh for the non-self-consistent bands) on 4 vCPUs (Intel Xeon).", "Together these used 27 vCPU-minutes."]}}